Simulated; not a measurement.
{"formula": "Ba4AsH5", "space_group": "C2/m", "property": "relaxed structure and formation energy", "method": {"name": "r²SCAN+rVV10", "program": "dft"}, "notes": ["A learned potential took the relaxation's first steps, and DFT finished it. No distortion of lower symmetry was looked for, except any that an order of spins or orbitals brings, so the crystal may be unstable against one.", "The hull is built from a list of measured and predicted phases of these elements, in the same method. Most of those were relaxed by a learned potential and then loosely by DFT, which in a few left the potential's cell as it was.", "The formation energy leaves out zero-point energy, which matters with so much hydrogen.", "A label such as Ba1 counts that element's sites, in the structure's order.", "The formation energy is relative to bcc Ba, grey As and H₂ molecules.", "Our list of phases has no other structure of this formula, so none was compared.", "The gap in r²SCAN+rVV10 is typically 20 to 30% too narrow, by our tests."], "structure": {"cell": {"a": 14.815, "b": 4.462, "c": 7.666, "beta": 103.27}, "sites": [["Ba", "4i", 0.1481, 0, 0.3639], ["Ba", "4i", 0.3825, 0, 0.158], ["As", "2a", 0, 0, 0], ["H", "2c", 0, 0, 0.5], ["H", "4i", 0.2529, 0, 0.8096], ["H", "4i", 0.3335, 0, 0.4649]], "relaxed_in": "r²SCAN+rVV10", "before_relaxation": {"source": "a calculated one from the Alexandria database", "space_group": "C2/m", "cell": {"a": 14.919, "b": 4.477, "c": 7.762, "beta": 102.2}, "sites": [["Ba", "4i", 0.1455, 0, 0.3627], ["Ba", "4i", 0.3792, 0, 0.1521], ["As", "2a", 0, 0, 0], ["H", "2c", 0, 0, 0.5], ["H", "4i", 0.2557, 0, 0.8176], ["H", "4i", 0.33, 0, 0.4617]]}}, "values": {"formation_energy_eV_per_atom": -0.764, "energy_above_hull_meV_per_atom": 80, "cohesive_energy_eV_per_atom": 3.13, "band_gap_eV": 1.43, "gap_is_direct": false, "least_direct_gap_eV": 1.73, "density_g_per_cm3": 4.24, "volume_Å3_per_atom": 24.66, "magnetic_order": "none", "dimensions_of_bonding": 3, "is_polar": false, "nearest_neighbours_Å": {"Ba–H": 2.57, "Ba–As": 3.13}, "neighbours": {"Ba1": "6 H (4 at 2.57 to 2.68 and 2 at 3.13 Å) and 1 As at 3.13 Å", "Ba2": "4 H (1 at 2.62, 1 at 2.91 and 2 at 3.05 Å) and 2 As at 3.23 Å (As–Ba–As 87°)", "As": "6 Ba (2 at 3.13 and 4 at 3.23 Å)", "H1": "2 Ba at 2.64 Å (180° apart)", "H2": "5 Ba (1 at 2.91, 2 at 3.05 and 2 at 3.13 Å)", "H3": "4 Ba (2 at 2.57, 1 at 2.62 and 1 at 2.68 Å)"}, "shortest_distances_of_other_pairs_Å": {"Ba–Ba": 3.94}, "lowest_mixture_of_other_formulas": [{"formula": "BaH2", "space_group": "Pnma", "share_of_atoms": 0.7, "formation_energy_eV_per_atom": -0.661, "structure_is_from": "the Materials Project"}, {"formula": "Ba5As3H", "space_group": "P6_3/mcm", "share_of_atoms": 0.3, "formation_energy_eV_per_atom": -1.269, "structure_is_by_analogy": true}], "energy_above_that_mixture_meV_per_atom": 80}, "notes_on_the_results": {"notes": ["Through its 1 As and 6 H, Ba1 shares a face with 1 Ba, edges with 6 Ba, and corners with 8 Ba. Through its 2 As and 4 H, Ba2 shares a face with 1 Ba, edges with 7 Ba, and corners with 8 Ba (Ba–H/As–Ba 90 to 180°).", "No moments survive from a start with parallel spins.", "The band gap is indirect, from the zone-boundary point k = (1, 0, −0.5) to the zone-boundary point k = (0.5, 0.5, −0.5). The least direct gap lies at the zone-boundary point k = (0.5, 0.5, −0.5). Here k is in the reciprocal axes of the conventional cell."], "on_the_method": {"known_error": "On compounds with a large volume per atom in our tests, it missed measured formation enthalpies by 0.06 eV per atom and volumes by 1.7% on average. Its competing phases and elements may have used any of our builds. Put on one zero, their energies agreed within 0.13 meV per atom in nine of ten, but about one magnetic run in fifty ended in another state."}}, "run_times": {"relaxation_and_ground_state": ["The learned potential PET-MAD, first guess at the structure, which DFT may not use (10 atoms): 11 s on 4 vCPUs (AMD EPYC).", "r²SCAN+rVV10 single point (10 atoms, 36 k-points, spin-polarised): 15 s on 4 vCPUs (Intel Xeon).", "r²SCAN+rVV10 relaxation, 3 runs (10 atoms): from 3 s (36 k-points, 4 steps) to 9 s (36 k-points, 6 steps) on 16 vCPUs, summing to 17 s.", "r²SCAN+rVV10 single point with band energies, 2 runs (10 atoms, 36 k-points): 7 s (bands at 101 k-points) and 12 s (bands at 69 k-points) on 16 vCPUs (Intel Xeon).", "Together these used 11 vCPU-minutes."]}}